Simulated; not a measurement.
{"formula": "CaF2", "space_group": "Fm-3m", "property": "sound speeds, the Debye temperature, and rough estimates of the thermal conductivity", "method": {"name": "Christoffel's equation for sound, starting from the crystal as relaxed in vdW-DF3-opt2", "program": "VASP 6.6.1", "run_in": "vdW-DF3-opt2", "by_quantity": ["Debye temperature, longitudinal speed of sound, transverse speed of sound: vdW-DF3-opt2, from the elastic constants"], "in_general": "The elastic constants, from strained cells in the ground state's own method, give the speeds and the Debye temperature. Cahill's model gives the conductivity of a glass, and Slack's formula a rough one for the crystal, with no scattering calculated and the anharmonicity guessed from Poisson's ratio. In our test on 51 measured crystals, with r²SCAN's elastic constants, Slack's was typically off by a factor of 2.6, either way. The ground state's own program gives the stresses. Our own scripts fit the elastic constants to them, and apply the published formulas."}, "structure": {"cell": {"a": 5.442}, "sites": [["Ca", "4a", 0, 0, 0], ["F", "8c", 0.25, 0.25, 0.25]], "relaxed_in": "vdW-DF3-opt2", "starting_structure": "a measured one from the Crystallography Open Database"}, "values": {"longitudinal_sound_speed_of_a_polycrystal_in_km/s": 6.64, "shear_sound_speed_of_a_polycrystal_in_km/s": 3.61, "Debye_mean_of_the_sound_speeds_in_km/s": 4.0, "highest_sound_speed_in_any_direction_in_km/s": 7.17, "lowest_sound_speed_in_any_direction_in_km/s": 3.2, "acoustic_impedance_of_a_polycrystal_in_MRayl": 21.3, "Debye_temperature_from_the_elastic_constants_in_K": 501, "least_lattice_thermal_conductivity_at_300_K_by_Cahill's_model_in_W/(m_K)": 1.14, "lattice_thermal_conductivity_at_300_K_by_Slack's_formula_in_W/(m_K)": 13.3}, "notes_on_the_results": {"notes": ["Sound, from the elastic constants by VASP's vdW-DF3-opt2: in a polycrystal 6.64 km/s lengthwise and 3.61 in shear, from a bulk modulus of 85.7 GPa, a shear modulus of 42.0 GPa and a density of 3.22 g/cm³. Its acoustic impedance is 21.3 MRayl.", "The three waves' speeds in km/s are 7.17, 3.20 and 3.20 along a. Over all directions they range from 3.20 to 7.17.", "Debye temperature: 501 K, from a mean speed of 4.00 km/s, which is over the single crystal's directions and weights the slowest waves most.", "Cahill's model gives 1.14 W/(m K) at 300 K for the conductivity that its lattice would have as a glass, which is roughly the least that it could have.", "Slack's formula gives 13 W/(m K) at 300 K, for 3 atoms in the primitive cell and a Grüneisen parameter of 1.71, which is only guessed from Poisson's ratio, 0.29. No scattering of phonons was calculated."]}, "run_times": {"this_calculation": ["The learned potential PET-OMat, finite-difference Hessian to precondition DFT's relaxation, 2 runs (3 atoms): 11 s each on 4 vCPUs (AMD EPYC).", "VASP, vdW-DF3-opt2 relaxation in a fixed cell for the elastic constants, 2 runs (3 atoms, 432 k-points, 2 steps): 25 to 45 s each on 16 vCPUs (AMD EPYC).", "Together these used 20 vCPU-minutes."]}}